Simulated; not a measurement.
{"material": "amorphous BeO on monolayer WS₂", "family": "amorphous insulators on monolayer channels", "design": {"channel": "WS2", "host": "Be", "guest": null, "share": 0.5, "nitrogen": 0}, "what": "one periodic stack of amorphous BeO and monolayer WS₂, with two interfaces", "formula": "Be84W12H8O88S24", "method": "A stack is periodic, with one perfect trigonal prismatic sheet of 12 formula units between the two faces of a film of the insulator. The film was melted and quenched alone by the learned potential PET-MAD, with every mass set to 25 u, and four hydrogens on each face, which extra anions balance (two H₂O in an oxide). Restraints kept it within 21 Å, the anions apart, and each hydrogen on an anion near its face. That potential, with D3's dispersion, laid the sheet on the film and set the stack's height. Then r²SCAN+rVV10 relaxed its atoms for up to about eight steps at Γ, and r²SCAN at one other k-point lined up the sheet and the film's middle by the potentials at their atoms. The insulator's edges are medians over 6 cells of the glass alone, which PET-MAD quenched and r²SCAN relaxed. They are from PBE0 with 1/ε∞ of exact exchange, in one snapshot of PET-MAD's zero-point and 300 K vibrations. The sheet is cut from the 2H crystal, as r²SCAN+rVV10 relaxes that. Its edges are the free sheet's in HSE06, each moved as spin–orbit coupling moves r²SCAN's. The code is our DFT code, but for the crystal, the spin–orbit shifts and the glass's ε∞, which are VASP's.", "check_against_measurements": {"summary": "This method failed its check, against 20 barriers for holes by photoemission on MoS₂ and WS₂ of one or more layers. A change of insulator was 1.31 eV off (root mean square), where 0.5 was allowed and predicting no change gives 1.28. The values were 1.0 eV off, and the worst, one each of TiO₂ and ZnO, 2.5 eV. Three changes of channel on silica were 0.95 eV off, against 0.57. Six conduction edges by internal photoemission were from 0.4 eV too low to 1.4 eV too high. These figures are from before hydrogen was tethered to the anions in the melt. The channel's gap, which the barrier for electrons subtracts, is unchecked, as are the density, the permittivity and the bonds.", "properties": {}}, "caveats": ["The barriers rest on the dipoles of the film's faces, which the potential and the assumed amount of hydrogen set, and the standard errors leave that out. The potential feels no long-range field, and nothing keeps a film unpolarised. So a stack's barriers are for the film's middle, between faces whose own can differ by 2 eV. An insulator that is grown on a sheet may meet it quite differently, and its screening of the sheet's gap isn't included.", "A stack has a gap if r²SCAN gives it over 0.3 eV at its one k-point. The others are averaged in, and the mean is unsound if they are the majority.", "By our own rule, a cell is partly crystallised if its cations' strongest Bragg peak is over half a perfect crystal's. Glassy ones have 0.15 to 0.4 of it, and some lie between.", "The hybrid's gaps of these glasses can miss those of real films by about 2 eV either way. Silica's is 9.9 eV against a measured 8.9 (Afanas'ev and Stesmans, 2000).", "The quick quench leaves defects in some films, such as molecules of water, or silicon with under four anions."], "this_stack": {"electron_barrier_ev": 3.793, "hole_barrier_ev": 2.452, "r2scan_gap_at_one_k_point_ev": 2.219}, "mean_of_all_stacks": {"electron_barrier_ev": 3.694, "hole_barrier_ev": 2.551, "percent_with_a_gap": 100.0}, "partly_crystallised": false, "strongest_bragg_peak_of_the_cations": 0.192, "closest_pair_across_without_hydrogen": {"atoms": "S–Be", "angstrom": 2.68}, "hydrogens_on_no_anion": 0, "oxygens_with_two_or_more_hydrogens": 0, "quench_ps": 15.6, "structure_from_learned_potential": {"lattice_angstrom": [[10.97, 0.0, 0.0], [-5.485, 9.5, 0.0], [0.0, 0.0, 23.38]], "sites_fractional": [["W", 0.1469, 0.6197, 0.0654], ["S", 0.814, 0.2874, 0.0018], ["S", 0.8128, 0.2859, 0.1335], ["W", 0.3136, 0.9526, 0.0654], ["S", 0.9797, 0.6198, 0.9988], ["S", 0.9814, 0.6217, 0.133], ["W", 0.1465, 0.12, 0.0661], ["S", 0.8142, 0.7874, 0.9983], ["S", 0.8112, 0.785, 0.1313], ["W", 0.3133, 0.453, 0.0658], ["S", 0.9805, 0.1208, 0.999], ["S", 0.9793, 0.1189, 0.1329], ["W", 0.4795, 0.786, 0.0646], ["S", 0.1463, 0.4523, 0.9989], ["S", 0.1481, 0.4547, 0.1331], ["W", 0.48, 0.2862, 0.0663], ["S", 0.1462, 0.953, 0.9994], ["S", 0.1468, 0.9527, 0.1325], ["W", 0.6461, 0.6193, 0.0648], ["S", 0.3135, 0.2858, 0.9995], ["S", 0.3131, 0.2868, 0.1332], ["W", 0.8132, 0.9532, 0.0655], ["S", 0.4793, 0.6188, 0.9978], ["S", 0.4807, 0.621, 0.132], ["W", 0.6457, 0.1192, 0.0667], ["S", 0.313, 0.7865, 0.9981], ["S", 0.3138, 0.7861, 0.1316], ["W", 0.8137, 0.4545, 0.0668], ["S", 0.4812, 0.1205, 0.9996], ["S", 0.4782, 0.1185, 0.1329], ["W", 0.9795, 0.7862, 0.0656], ["S", 0.6472, 0.4519, 0.9989], ["S", 0.6462, 0.4544, 0.1328], ["W", 0.9814, 0.2869, 0.0668], ["S", 0.648, 0.9553, 0.9986], ["S", 0.645, 0.9512, 0.132], ["Be", 0.3622, 0.1085, 0.8619], ["Be", 0.3522, 0.5936, 0.3566], ["O", 0.8177, 0.0661, 0.3661], ["Be", 0.0474, 0.2831, 0.5541], ["Be", 0.3723, 0.7878, 0.5605], ["Be", 0.7859, 0.8151, 0.5604], ["O", 0.0502, 0.1378, 0.5466], ["O", 0.3214, 0.9652, 0.8947], ["Be", 0.5301, 0.2566, 0.8047], ["Be", 0.1656, 0.1601, 0.2932], ["O", 0.9259, 0.3329, 0.545], ["Be", 0.0367, 0.6457, 0.4558], ["Be", 0.0538, 0.9943, 0.6005], ["O", 0.8475, 0.2692, 0.2878], ["Be", 0.9577, 0.4927, 0.7569], ["O", 0.7967, 0.6726, 0.6711], ["O", 0.2527, 0.1246, 0.7247], ["O", 0.1866, 0.703, 0.333], ["O", 0.0402, 0.1251, 0.4344], ["Be", 0.06, 0.3423, 0.8075], ["O", 0.3711, 0.3396, 0.6479], ["O", 0.206, 0.0282, 0.4041], ["Be", 0.7955, 0.8023, 0.4669], ["O", 0.1942, 0.4664, 0.353], ["O", 0.3141, 0.373, 0.8702], ["Be", 0.3297, 0.4839, 0.8271], ["O", 0.207, 0.0956, 0.8711], ["O", 0.6846, 0.3269, 0.5217], ["Be", 0.8917, 0.2445, 0.7152], ["O", 0.3449, 0.8833, 0.4211], ["Be", 0.9598, 0.0687, 0.3754], ["O", 0.9934, 0.9944, 0.7781], ["O", 0.9433, 0.9117, 0.3596], ["Be", 0.8015, 0.2943, 0.5011], ["O", 0.9152, 0.91, 0.2428], ["Be", 0.3771, 0.2627, 0.7021], ["O", 0.9528, 0.3208, 0.6595], ["Be", 0.8452, 0.2998, 0.6102], ["O", 0.3529, 0.2962, 0.5321], ["Be", 0.7755, 0.9046, 0.2618], ["Be", 0.7409, 0.0833, 0.4158], ["Be", 0.2105, 0.1758, 0.552], ["O", 0.7081, 0.1489, 0.6149], ["O", 0.9393, 0.8392, 0.5803], ["O", 0.141, 0.6001, 0.4323], ["O", 0.373, 0.7159, 0.7322], ["Be", 0.9324, 0.7526, 0.522], ["Be", 0.97, 0.0304, 0.4907], ["O", 0.4088, 0.0816, 0.3443], ["O", 0.7617, 0.6865, 0.5151], ["O", 0.9702, 0.8794, 0.4727], ["Be", 0.8275, 0.6495, 0.7363], ["O", 0.6653, 0.7633, 0.6048], ["Be", 0.4154, 0.7775, 0.6705], ["Be", 0.6154, 0.5634, 0.5224], ["Be", 0.9845, 0.6847, 0.8306], ["Be", 0.7754, 0.8164, 0.3593], ["O", 0.4983, 0.1661, 0.4477], ["Be", 0.437, 0.3636, 0.5877], ["Be", 0.3181, 0.7606, 0.2923], ["O", 0.5188, 0.5876, 0.6924], ["O", 0.4113, 0.684, 0.4181], ["Be", 0.7273, 0.1472, 0.2551], ["O", 0.3515, 0.8785, 0.2494], ["Be", 0.0416, 0.8905, 0.4121], ["O", 0.2783, 0.7522, 0.8312], ["Be", 0.5383, 0.5045, 0.7477], ["Be", 0.3805, 0.3841, 0.3602], ["Be", 0.1474, 0.6041, 0.8183], ["O", 0.9758, 0.7455, 0.7672], ["O", 0.5522, 0.9392, 0.8611], ["O", 0.4839, 0.278, 0.8707], ["Be", 0.3114, 0.9979, 0.5771], ["O", 0.9485, 0.4998, 0.3512], ["O", 0.8368, 0.4641, 0.6075], ["Be", 0.9749, 0.5165, 0.5627], ["O", 0.9322, 0.3342, 0.7735], ["Be", 0.0888, 0.0386, 0.7196], ["Be", 0.6884, 0.0484, 0.6646], ["O", 0.2072, 0.0501, 0.5807], ["O", 0.1791, 0.3998, 0.5834], ["O", 0.7695, 0.2254, 0.443], ["O", 0.5953, 0.4769, 0.5801], ["O", 0.4193, 0.0988, 0.7986], ["O", 0.0347, 0.7241, 0.6584], ["O", 0.5575, 0.9055, 0.6622], ["Be", 0.6434, 0.2406, 0.4166], ["Be", 0.1035, 0.5353, 0.3659], ["Be", 0.2263, 0.5613, 0.7346], ["Be", 0.5384, 0.677, 0.3107], ["O", 0.6681, 0.2887, 0.3537], ["Be", 0.1869, 0.2196, 0.8633], ["O", 0.7864, 0.0847, 0.717], ["O", 0.0489, 0.7486, 0.4048], ["O", 0.4658, 0.5639, 0.7936], ["Be", 0.7038, 0.425, 0.5711], ["O", 0.5775, 0.1253, 0.2582], ["O", 0.3881, 0.6892, 0.6162], ["O", 0.659, 0.7467, 0.8697], ["O", 0.7924, 0.9293, 0.5107], ["Be", 0.0059, 0.8761, 0.8054], ["Be", 0.2458, 0.5651, 0.5751], ["Be", 0.5391, 0.6292, 0.4204], ["O", 0.7872, 0.2325, 0.8757], ["O", 0.9813, 0.6334, 0.5169], ["Be", 0.2813, 0.6319, 0.4592], ["O", 0.2251, 0.4597, 0.6908], ["O", 0.0314, 0.822, 0.8637], ["O", 0.5466, 0.9056, 0.5531], ["O", 0.1967, 0.4887, 0.8073], ["Be", 0.3787, 0.0425, 0.4118], ["Be", 0.1435, 0.7233, 0.6146], ["O", 0.1616, 0.0206, 0.2895], ["O", 0.412, 0.6966, 0.3027], ["O", 0.057, 0.2204, 0.8383], ["Be", 0.499, 0.6854, 0.7434], ["O", 0.2888, 0.3061, 0.3078], ["O", 0.5134, 0.3499, 0.743], ["Be", 0.5721, 0.0529, 0.5808], ["Be", 0.8255, 0.3597, 0.3317], ["Be", 0.5579, 0.8132, 0.6065], ["Be", 0.3922, 0.3773, 0.4747], ["O", 0.7751, 0.0391, 0.2526], ["Be", 0.8289, 0.3501, 0.827], ["O", 0.4794, 0.5472, 0.357], ["O", 0.5091, 0.5299, 0.475], ["O", 0.7877, 0.0188, 0.8259], ["O", 0.6377, 0.8085, 0.7721], ["Be", 0.7448, 0.967, 0.7601], ["Be", 0.5497, 0.1734, 0.3174], ["Be", 0.9422, 0.8075, 0.6469], ["Be", 0.0164, 0.6628, 0.3406], ["Be", 0.2056, 0.7641, 0.396], ["Be", 0.1923, 0.1592, 0.4216], ["Be", 0.1102, 0.4245, 0.6412], ["Be", 0.6518, 0.9286, 0.502], ["O", 0.2769, 0.8456, 0.5891], ["Be", 0.6523, 0.6527, 0.6479], ["Be", 0.3073, 0.7943, 0.7673], ["O", 0.9722, 0.5377, 0.8319], ["O", 0.8374, 0.5013, 0.7219], ["Be", 0.5316, 0.1991, 0.5104], ["O", 0.0117, 0.9685, 0.666], ["O", 0.2516, 0.8788, 0.7351], ["O", 0.3044, 0.6573, 0.521], ["Be", 0.3101, 0.0337, 0.7522], ["O", 0.4677, 0.1007, 0.5626], ["O", 0.039, 0.1795, 0.3134], ["Be", 0.0007, 0.8938, 0.296], ["O", 0.612, 0.9541, 0.4429], ["Be", 0.3609, 0.4705, 0.6669], ["Be", 0.8761, 0.1457, 0.3057], ["Be", 0.3869, 0.887, 0.866], ["Be", 0.1696, 0.9445, 0.8907], ["Be", 0.0998, 0.7501, 0.722], ["Be", 0.4638, 0.8486, 0.4235], ["O", 0.1135, 0.6114, 0.7433], ["Be", 0.6316, 0.6687, 0.8106], ["Be", 0.8753, 0.5716, 0.6587], ["Be", 0.6902, 0.4285, 0.7562], ["Be", 0.9484, 0.0754, 0.8183], ["Be", 0.2589, 0.0411, 0.3395], ["O", 0.6925, 0.7788, 0.3016], ["Be", 0.1636, 0.3339, 0.3242], ["O", 0.6963, 0.5883, 0.777], ["O", 0.6936, 0.3321, 0.8017], ["O", 0.322, 0.3083, 0.4183], ["O", 0.6985, 0.7504, 0.4144], ["O", 0.1109, 0.5708, 0.604], ["Be", 0.6372, 0.8647, 0.8399], ["O", 0.9674, 0.7333, 0.2948], ["Be", 0.6977, 0.0757, 0.8577], ["H", 0.2824, 0.9082, 0.2498], ["H", 0.495, 0.0286, 0.2509], ["H", 0.9701, 0.9905, 0.219], ["H", 0.9338, 0.6864, 0.259], ["H", 0.6311, 0.7086, 0.9075], ["H", 0.5592, 0.3099, 0.8979], ["H", 0.3963, 0.3588, 0.8756], ["H", 0.7997, 0.2587, 0.9159]]}, "structure_after_r2scan": {"lattice_angstrom": [[10.97, 0.0, 0.0], [-5.485, 9.5, 0.0], [0.0, 0.0, 23.38]], "sites_fractional": [["W", 0.1168, 0.5844, 0.0688], ["S", 0.7822, 0.2517, 0.0054], ["S", 0.7846, 0.2518, 0.1376], ["W", 0.2842, 0.9178, 0.069], ["S", 0.9487, 0.5836, 0.0023], ["S", 0.952, 0.5866, 0.137], ["W", 0.1172, 0.0848, 0.069], ["S", 0.7827, 0.7514, 0.0024], ["S", 0.7823, 0.7497, 0.1361], ["W", 0.2832, 0.4179, 0.0694], ["S", 0.9498, 0.085, 0.0021], ["S", 0.9513, 0.0862, 0.1356], ["W", 0.4494, 0.7506, 0.0691], ["S", 0.1168, 0.4176, 0.0017], ["S", 0.1177, 0.4192, 0.1368], ["W", 0.4505, 0.2511, 0.0705], ["S", 0.1176, 0.9182, 0.0021], ["S", 0.1174, 0.9176, 0.1361], ["W", 0.6157, 0.5841, 0.0694], ["S", 0.2849, 0.2516, 0.0028], ["S", 0.2824, 0.251, 0.137], ["W", 0.7831, 0.9181, 0.0698], ["S", 0.4495, 0.5841, 0.0019], ["S", 0.4495, 0.5845, 0.1366], ["W", 0.6156, 0.0836, 0.0714], ["S", 0.2836, 0.7512, 0.0015], ["S", 0.2825, 0.7498, 0.1358], ["W", 0.7834, 0.4195, 0.071], ["S", 0.453, 0.0864, 0.0036], ["S", 0.4474, 0.083, 0.1374], ["W", 0.9501, 0.7512, 0.0691], ["S", 0.6172, 0.4173, 0.0031], ["S", 0.6161, 0.4189, 0.1377], ["W", 0.9517, 0.2524, 0.0698], ["S", 0.6171, 0.9193, 0.003], ["S", 0.6148, 0.9149, 0.1374], ["Be", 0.3652, 0.1109, 0.8633], ["Be", 0.3572, 0.6009, 0.3551], ["O", 0.8219, 0.0723, 0.364], ["Be", 0.0567, 0.2944, 0.5516], ["Be", 0.3788, 0.7973, 0.5596], ["Be", 0.7923, 0.8233, 0.5599], ["O", 0.0582, 0.1499, 0.5435], ["O", 0.3223, 0.9662, 0.8958], ["Be", 0.5362, 0.2598, 0.8067], ["Be", 0.1713, 0.1677, 0.2912], ["O", 0.934, 0.3428, 0.5434], ["Be", 0.0434, 0.6536, 0.4544], ["Be", 0.0623, 0.9965, 0.6018], ["O", 0.8528, 0.2766, 0.2864], ["Be", 0.9638, 0.4972, 0.755], ["O", 0.8012, 0.678, 0.671], ["O", 0.2584, 0.1318, 0.7252], ["O", 0.1936, 0.7117, 0.3318], ["O", 0.0443, 0.1324, 0.432], ["Be", 0.0664, 0.3487, 0.8074], ["O", 0.3778, 0.3461, 0.6472], ["O", 0.2106, 0.0359, 0.4021], ["Be", 0.8016, 0.8098, 0.4662], ["O", 0.1995, 0.4735, 0.3511], ["O", 0.3201, 0.378, 0.8707], ["Be", 0.3363, 0.4904, 0.8278], ["O", 0.2104, 0.0989, 0.872], ["O", 0.692, 0.3351, 0.5197], ["Be", 0.8984, 0.2514, 0.7143], ["O", 0.3513, 0.8922, 0.4192], ["Be", 0.9634, 0.0744, 0.3736], ["O", 0.9976, 0.9987, 0.7779], ["O", 0.9481, 0.918, 0.3581], ["Be", 0.8101, 0.3043, 0.4987], ["O", 0.9184, 0.9156, 0.2415], ["Be", 0.3826, 0.2694, 0.7019], ["O", 0.9594, 0.329, 0.6587], ["Be", 0.8516, 0.3077, 0.6091], ["O", 0.3591, 0.3024, 0.5308], ["Be", 0.7783, 0.9103, 0.2609], ["Be", 0.7461, 0.0905, 0.414], ["Be", 0.2157, 0.1839, 0.551], ["O", 0.7133, 0.1574, 0.6146], ["O", 0.946, 0.8455, 0.58], ["O", 0.147, 0.6072, 0.4313], ["O", 0.3781, 0.7221, 0.7319], ["Be", 0.939, 0.7598, 0.5209], ["Be", 0.9767, 0.0397, 0.4891], ["O", 0.4144, 0.0919, 0.3422], ["O", 0.7677, 0.6943, 0.5148], ["O", 0.977, 0.8874, 0.4718], ["Be", 0.8325, 0.6538, 0.7359], ["O", 0.6731, 0.773, 0.6051], ["Be", 0.4215, 0.7844, 0.6701], ["Be", 0.6213, 0.5704, 0.5213], ["Be", 0.9873, 0.6878, 0.8305], ["Be", 0.7808, 0.8206, 0.3582], ["O", 0.5049, 0.1755, 0.4458], ["Be", 0.4429, 0.3693, 0.5864], ["Be", 0.3237, 0.7674, 0.2906], ["O", 0.5243, 0.5944, 0.6925], ["O", 0.4167, 0.6916, 0.4165], ["Be", 0.7314, 0.1543, 0.254], ["O", 0.3566, 0.8847, 0.247], ["Be", 0.0468, 0.8975, 0.4108], ["O", 0.2842, 0.7584, 0.831], ["Be", 0.5442, 0.5107, 0.7475], ["Be", 0.386, 0.3911, 0.3588], ["Be", 0.1537, 0.6095, 0.8192], ["O", 0.9806, 0.7497, 0.7667], ["O", 0.5593, 0.9475, 0.8617], ["O", 0.4894, 0.2792, 0.8726], ["Be", 0.3187, 0.0074, 0.5763], ["O", 0.9545, 0.5074, 0.3499], ["O", 0.8425, 0.4705, 0.6063], ["Be", 0.9826, 0.5243, 0.5613], ["O", 0.9393, 0.3405, 0.7728], ["Be", 0.0947, 0.0455, 0.7198], ["Be", 0.6941, 0.0563, 0.664], ["O", 0.2141, 0.0593, 0.5808], ["O", 0.1873, 0.4091, 0.5827], ["O", 0.776, 0.2337, 0.4407], ["O", 0.6012, 0.4827, 0.5787], ["O", 0.4234, 0.1027, 0.7997], ["O", 0.0393, 0.7288, 0.6578], ["O", 0.5631, 0.9136, 0.6621], ["Be", 0.6499, 0.2504, 0.4146], ["Be", 0.109, 0.5422, 0.3647], ["Be", 0.2325, 0.5676, 0.7343], ["Be", 0.543, 0.6821, 0.3093], ["O", 0.6738, 0.2994, 0.352], ["Be", 0.1932, 0.2249, 0.8633], ["O", 0.7927, 0.0918, 0.7162], ["O", 0.0545, 0.756, 0.4035], ["O", 0.4719, 0.5704, 0.7939], ["Be", 0.7105, 0.4323, 0.5694], ["O", 0.5826, 0.1355, 0.2563], ["O", 0.395, 0.6971, 0.6155], ["O", 0.6674, 0.7546, 0.869], ["O", 0.7982, 0.9368, 0.51], ["Be", 0.0071, 0.8786, 0.8048], ["Be", 0.2533, 0.5741, 0.5739], ["Be", 0.5451, 0.6361, 0.4193], ["O", 0.7979, 0.2412, 0.876], ["O", 0.9885, 0.6418, 0.5159], ["Be", 0.2875, 0.6397, 0.4581], ["O", 0.2306, 0.4647, 0.6909], ["O", 0.0314, 0.8251, 0.8636], ["O", 0.5533, 0.9142, 0.5525], ["O", 0.2031, 0.4948, 0.8077], ["Be", 0.3854, 0.0516, 0.4097], ["Be", 0.1492, 0.7313, 0.6133], ["O", 0.1666, 0.0276, 0.2873], ["O", 0.4172, 0.7025, 0.3007], ["O", 0.0641, 0.2262, 0.8376], ["Be", 0.5037, 0.6919, 0.7436], ["O", 0.2945, 0.3134, 0.3061], ["O", 0.519, 0.3557, 0.7429], ["Be", 0.5788, 0.0621, 0.5794], ["Be", 0.8313, 0.3676, 0.3304], ["Be", 0.5646, 0.8219, 0.6058], ["Be", 0.3983, 0.384, 0.4733], ["O", 0.7775, 0.0447, 0.2506], ["Be", 0.8376, 0.3592, 0.8273], ["O", 0.4849, 0.5539, 0.3558], ["O", 0.515, 0.537, 0.4741], ["O", 0.7941, 0.0272, 0.8252], ["O", 0.6422, 0.8157, 0.7721], ["Be", 0.7497, 0.9738, 0.7593], ["Be", 0.5551, 0.1849, 0.3155], ["Be", 0.9464, 0.8114, 0.6467], ["Be", 0.0221, 0.6699, 0.3388], ["Be", 0.2121, 0.7731, 0.3942], ["Be", 0.197, 0.1668, 0.4201], ["Be", 0.1171, 0.4319, 0.6404], ["Be", 0.6577, 0.9362, 0.501], ["O", 0.2834, 0.8549, 0.5888], ["Be", 0.6581, 0.6618, 0.6483], ["Be", 0.3116, 0.7998, 0.7669], ["O", 0.9785, 0.5428, 0.8325], ["O", 0.8415, 0.5051, 0.7215], ["Be", 0.5382, 0.208, 0.5085], ["O", 0.0183, 0.9719, 0.6666], ["O", 0.2565, 0.8852, 0.735], ["O", 0.3112, 0.6673, 0.5198], ["Be", 0.3159, 0.0402, 0.7521], ["O", 0.4745, 0.1093, 0.5609], ["O", 0.0441, 0.1867, 0.3109], ["Be", 0.0055, 0.8999, 0.2944], ["O", 0.6178, 0.9614, 0.442], ["Be", 0.3667, 0.4767, 0.6664], ["Be", 0.8812, 0.1534, 0.3041], ["Be", 0.3924, 0.8927, 0.8661], ["Be", 0.1713, 0.9462, 0.8896], ["Be", 0.105, 0.756, 0.7212], ["Be", 0.4694, 0.8567, 0.4221], ["O", 0.119, 0.6169, 0.7426], ["Be", 0.6392, 0.6753, 0.8107], ["Be", 0.8798, 0.5758, 0.6578], ["Be", 0.6945, 0.4316, 0.7562], ["Be", 0.9545, 0.0812, 0.8181], ["Be", 0.2639, 0.0491, 0.3375], ["O", 0.6973, 0.7843, 0.3008], ["Be", 0.1691, 0.3409, 0.3222], ["O", 0.7024, 0.5942, 0.777], ["O", 0.6995, 0.3376, 0.8024], ["O", 0.3269, 0.3155, 0.4169], ["O", 0.7052, 0.7565, 0.4137], ["O", 0.1178, 0.5793, 0.6031], ["Be", 0.645, 0.8732, 0.8402], ["O", 0.9737, 0.7402, 0.2927], ["Be", 0.7051, 0.0845, 0.8575], ["H", 0.2886, 0.916, 0.2491], ["H", 0.5007, 0.038, 0.2498], ["H", 0.9755, 0.0024, 0.2215], ["H", 0.9346, 0.6912, 0.2576], ["H", 0.688, 0.7393, 0.9074], ["H", 0.5635, 0.3117, 0.9005], ["H", 0.4026, 0.3654, 0.8768], ["H", 0.7971, 0.2644, 0.9159]]}, "definitions": "The barrier for holes is the channel's valence edge less the insulator's, and that for electrons is the insulator's conduction edge less the channel's. By our own rule, the glass's valence edge passes over one filled level for every 20 anions, which in oxides usually puts it 0.2 to 0.7 eV under the highest, and with nitrogen can put it further. Its conduction edge passes over up to as many empty levels that are spread over fewer than ten atoms.", "run_times": ["r²SCAN and HSE06 on the channel in our DFT code, 2 runs (3 to 12 atoms): 22 to 28 s each on 16 vCPUs (AMD EPYC, Intel Xeon).", "melt, quench and vibrations of the glass with PET-MAD, 6 runs (152 atoms): 3,662 to 5,825 s each on 4 vCPUs (AMD EPYC).", "r²SCAN relaxation of the glass in our DFT code, 6 runs (152 atoms): 61 to 230 s each on 16 vCPUs (AMD EPYC, Intel Xeon).", "levels of the glass in our DFT code, once with HSE06 and twice with dielectric-dependent PBE0, 6 runs (152 atoms): 126 to 235 s each on 16 vCPUs (AMD EPYC, Intel Xeon).", "melt and quench of the film with PET-MAD, 16 runs (180 atoms): 1,250 to 4,261 s each on 4 vCPUs (AMD EPYC, Intel Xeon).", "relaxation of the sheet on the film with PET-MAD and D3, 16 runs (216 atoms): 903 to 1,410 s each on 4 vCPUs (AMD EPYC).", "r²SCAN+rVV10 relaxation of the stack in our DFT code, 16 runs (216 atoms): 51 to 96 s each on 16 vCPUs (AMD EPYC, Intel Xeon)."]}